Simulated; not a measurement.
{"property": "segregation of a dopant, solute or vacancy to a planar fault", "host": "Ru", "host_structure": "hcp", "fault": "I2 stacking fault on (0 0 0 1)", "guest": "Re on a site of Ru", "series": ["Guests on sites of Ru at the I2 stacking fault on (0 0 0 1) in hcp Ru"], "definition": "A segregation energy is that of the cell with the guest at a site, less that with it at the reference, 11.8 Å from the fault's middle. A negative one means that the fault binds the guest.", "method": "r²SCAN, with plane waves and PAW, in a fixed periodic cell of 144 sites, in which the faults lie 26 Å apart and the guest 9.4 Å from its images. The learned potential PET-MAD, which knows no charge, relaxed 15 starts, with the guest or its neighbours pushed off each site. r²SCAN relaxed every atom, from each ideal site, keeping each start's symmetry. The plane waves faded out smoothly about a cutoff of 450 eV, with Gaussian smearing of 0.2 eV, and energies are taken to zero width. It was relaxed on 4×4×1 k-points, and its energy is on 7×7×2. The DFT code's search for lower electronic states ran on each final structure, on the coarser mesh, and included magnetic ones. PBEsol and RPBE repeated the main sites as single points on r²SCAN's structures, at 360 and 360 eV. The structures were scaled by 0.996 for PBEsol and 1.011 for RPBE, which brings the pure host to that functional's own volume. There is no spin–orbit coupling, and no vibration or temperature. Neighbours are listed out to 3.22 Å, or to 1.22 times the nearest one's distance if that is more.", "known_errors": "No segregation energy has been checked directly. The changes that they imply in an intrinsic fault's energy missed their check against four measured alloys of Cu and Ag, with 5 to 10% of solute: all fell, as measured, but the median error was 75% (8 mJ/m²), and the three of Cu fell too far. Wider or longer cells, or denser k-meshes, moved the energies of ten substitutional solutes in nonmagnetic elemental metals by 0.005 eV (5%) on average, and at most by 0.02. Larger cells weren't tried in compounds. A search with three times the starts and no symmetry changed one of 13 cases drawn at random, none of them an interstitial, by over 0.01 eV. That was Ni in TiN, by 0.06, which can leave its site in several directions. A metal's expansion is an estimate, corrected by the finer mesh's stress and a guessed stiffness, and can differ by 0.05 Å from its relaxed structure's.", "doubts": ["Some of these results are doubtful; see the notes after them."], "segregation_energy_on_the_site_nearest_the_fault's_middle_eV": {"r2SCAN": 0.024, "PBEsol": 0.017, "RPBE": 0.026}, "agreement": "The methods agree on the sign. They span 0.009, or 40% of their mean size.", "lowest_site_near_the_fault": {"height_ang": -3.25, "segregation_energy_eV": {"r2SCAN": -0.022, "PBEsol": -0.018, "RPBE": -0.021}}, "sites": [{"height_ang": -1.11, "segregation_energy_eV": {"r2SCAN": 0.024, "PBEsol": 0.017, "RPBE": 0.026}, "r2SCAN": {"without_the_guest": {"stacking": "cubic", "neighbours_ang": "3 Ru at 2.643, 6 Ru at 2.704, 3 Ru at 2.720", "bader_charge_e": -0.01}, "neighbours_ang": "1 Ru at 2.640, 2 Ru at 2.651, 6 Ru at 2.702, 2 Ru at 2.711, 1 Ru at 2.729", "move_off_the_site_ang": 0.01, "bader_charge_e": 0.32, "segregation_on_the_coarser_mesh_eV": 0.032}}, {"height_ang": -3.25, "segregation_energy_eV": {"r2SCAN": -0.022, "PBEsol": -0.018, "RPBE": -0.021}, "r2SCAN": {"without_the_guest": {"stacking": "hexagonal", "neighbours_ang": "3 Ru at 2.627, 3 Ru at 2.643, 6 Ru at 2.704", "bader_charge_e": 0.01}, "neighbours_ang": "4 Ru at 2.631, 2 Ru at 2.644, 6 Ru at 2.706", "move_off_the_site_ang": 0.0, "bader_charge_e": 0.37, "segregation_on_the_coarser_mesh_eV": -0.025}}, {"height_ang": -5.36, "segregation_energy_eV": {"r2SCAN": -0.019}, "r2SCAN": {"without_the_guest": {"stacking": "hexagonal", "neighbours_ang": "3 Ru at 2.627, 3 Ru at 2.648, 6 Ru at 2.704", "bader_charge_e": 0.0}, "neighbours_ang": "3 Ru at 2.626, 3 Ru at 2.652, 6 Ru at 2.705", "move_off_the_site_ang": 0.0, "bader_charge_e": 0.36, "segregation_on_the_coarser_mesh_eV": -0.016}}, {"height_ang": -9.63, "segregation_energy_eV": {"r2SCAN": 0.013}, "r2SCAN": {"without_the_guest": {"stacking": "hexagonal", "neighbours_ang": "6 Ru at 2.643, 6 Ru at 2.704", "bader_charge_e": 0.0}, "neighbours_ang": "4 Ru at 2.641, 2 Ru at 2.644, 6 Ru at 2.706", "move_off_the_site_ang": 0.0, "bader_charge_e": 0.35, "segregation_on_the_coarser_mesh_eV": 0.015}}, {"height_ang": -11.76, "role": "the reference", "stands_at_eV": 0.0, "r2SCAN": {"without_the_guest": {"stacking": "hexagonal", "neighbours_ang": "6 Ru at 2.641, 6 Ru at 2.704", "bader_charge_e": 0.0}, "neighbours_ang": "6 Ru at 2.641, 6 Ru at 2.706", "move_off_the_site_ang": 0.0, "bader_charge_e": 0.35}}], "change_in_the_fault's_energy_for_each_percent_of_those_sites_mJ_per_m2": {"about": "It's an estimate for dilute guests spread at random, with no segregation. One part sums the energies on the 6 atomic planes of Ru nearest the fault, and is uncertain by about 2.0, from the reference alone. The other is from the fault's own stress, as each per cent changes the lattice by +0.029%, taken as alike along all axes.", "r2SCAN": 0.1, "its_parts": {"from_the_sites": -0.9, "from_the_lattice": 1.0}}, "relaxation_volume_at_the_reference_from_the_cell's_pressure_r2SCAN_ang3": 1.2, "clean_fault_r2SCAN": {"energy_mJ_per_m2": 661, "expansion_along_the_normal_ang": 0.08, "volume_for_each_site_ang3": 13.54}, "perfect_crystal_r2SCAN": {"space_group": "P6_3/mmc (194)", "unstrained_cell_to_which_the_indices_refer": {"a_ang": 2.704, "b_ang": 2.704, "c_ang": 4.263, "alpha": 90.0, "beta": 90.0, "gamma": 120.0}, "bulk_modulus_at_fixed_shape_and_sites_GPa": 338}, "structures_r2SCAN": {"about": "The atoms are those nearest the guest, in Å from it, with z along the fault's normal.", "cell_ang": [[8.113, -4.684, 0.0], [0.0, 9.368, 0.0], [-1.352, -0.781, 25.654]], "at_a_height_of_-1.11_ang": ["Re 0.000 0.000 0.000", "Ru -1.341 -0.774 -2.139", "Ru 0.011 1.568 -2.138", "Ru 1.364 -0.774 -2.138", "Ru -1.348 -2.340 -0.003", "Ru -2.701 0.003 -0.003", "Ru 1.353 2.339 -0.003", "Ru 2.702 0.002 -0.003", "Ru 1.350 -2.340 -0.004", "Ru -1.352 2.339 -0.004", "Ru 0.020 -1.549 2.225", "Ru -1.331 0.792 2.225", "Ru 1.369 0.790 2.225", "Ru 0.012 -3.117 -2.138", "Ru -2.694 1.569 -2.138", "Ru 2.717 1.569 -2.137", "Ru -2.687 -1.552 2.230", "Ru 2.725 -1.551 2.229", "Ru 0.019 3.135 2.229", "Ru 0.010 0.006 -4.249", "Ru -1.344 -0.776 4.363", "Ru 0.008 1.566 4.363", "Ru 1.361 -0.776 4.363", "Ru -1.340 3.910 -2.139", "Ru 2.716 -3.116 -2.139", "Ru 4.068 -0.774 -2.138", "Ru 1.364 3.910 -2.138", "Ru -1.330 -3.892 2.227", "Ru -4.036 0.795 2.227", "Ru 4.056 2.342 -0.005"], "at_the_reference": ["Re 0.000 0.000 0.000", "Ru 1.354 0.782 2.127", "Ru 1.350 0.779 -2.130", "Ru -0.001 -1.565 2.127", "Ru -1.356 0.782 2.127", "Ru -0.004 -1.567 -2.129", "Ru -1.359 0.780 -2.129", "Ru 1.359 -2.340 -0.001", "Ru -1.347 2.346 -0.001", "Ru 1.347 2.347 -0.002", "Ru 2.706 -0.007 -0.002", "Ru -1.359 -2.340 -0.002", "Ru -2.706 -0.007 -0.002", "Ru 2.705 -1.563 2.131", "Ru 2.702 -1.565 -2.134", "Ru -0.001 3.125 2.131", "Ru -0.005 3.122 -2.134", "Ru -2.708 -1.563 2.131", "Ru -2.711 -1.565 -2.134", "Ru -0.004 -0.002 -4.255", "Ru 0.001 0.001 4.257", "Ru 2.699 3.119 -2.131", "Ru 4.050 0.778 -2.131", "Ru 1.350 -3.903 2.129", "Ru -2.705 3.121 2.129", "Ru -1.352 -3.903 2.129", "Ru -4.056 0.781 2.129", "Ru 1.347 -3.905 -2.131", "Ru -2.709 3.119 -2.131", "Ru -4.056 -2.342 -0.002"]}, "notes_on_the_results": {"doubts": ["The two farthest sites differ by 0.013 eV, or 54% of the largest energy near the fault, so the reference is that uncertain."]}, "run_times": ["r²SCAN relaxation of the perfect crystal, in the DFT code (2 atoms): 19 s on 8 vCPUs (AMD EPYC).", "r²SCAN relaxation of a fault, with single points of it and of the perfect crystal, in the DFT code (12 atoms): 246 s on 16 vCPUs (AMD EPYC).", "a search of a guest's sites and forms on the learned potential PET-MAD (144 atoms): 43 s on 16 vCPUs (Intel Xeon).", "r²SCAN runs of the wide cell without a guest, in the DFT code, 2 runs (144 atoms): 134 to 395 s each on 16 vCPUs (AMD EPYC).", "r²SCAN relaxation and single point of a guest at one site, in the DFT code, 5 runs (144 atoms): 2,027 to 3,467 s each on 16 vCPUs (AMD EPYC).", "PBEsol search for the perfect crystal's volume, in the DFT code (2 atoms): 7 s on 8 vCPUs (AMD EPYC).", "PBEsol single points on r²SCAN's structures, in the DFT code, 3 runs (144 atoms): 727 to 768 s each on 16 vCPUs (AMD EPYC).", "RPBE search for the perfect crystal's volume, in the DFT code (2 atoms): 9 s on 8 vCPUs (AMD EPYC).", "RPBE single points on r²SCAN's structures, in the DFT code, 3 runs (144 atoms): 758 to 811 s each on 16 vCPUs (AMD EPYC)."]}